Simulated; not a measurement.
{"formula": "Cd2SnSiAs4", "space_group": "I-4", "property": "point defect", "of": {"defect": "Al on Sn's site"}, "method": {"name": "r²SCAN+rVV10 supercell at one k-point, searched from several starting structures in PBEsol, corrected for its size, and set against HSE06's band edges", "program": "VASP 6.6.1, with our DFT code for the band edges and the permittivity, and pydefect 0.10.1 for the correction", "known_error": "Twenty-four acceptors' levels were 0.26 eV from measured ones on average, and mostly too deep; formation energies were 0.5 eV off for Schottky and Frenkel pairs, nearly all in halides, and a like calculation of neutral oxygen vacancies was 0.8 eV off."}, "notes": ["Charges from +1 to −1 were calculated, in a supercell of 48 atoms whose images lie 11.1 Å apart. There, at one mean-value k-point, away from Γ, VASP relaxed seven defect structures with PBEsol, and then, with r²SCAN+rVV10, the best at each charge that the defect held. A relaxation stops, often at its first step in the second functional, once it is predicted to gain under 4 meV more in the first or 8 meV in the second, and that gain is counted. One that runs out of steps may have up to 50 meV left. The size correction (after Kumagai and Oba) uses a static permittivity of 15.1 to 15.3 by axis.", "Only the nearest neighbours are listed, so longer bonds may be left out."], "caution": "The crystal's structure or ground state is in some doubt; see the notes after the results.", "structure": {"cell": {"a": 6, "c": 11.447}, "sites": [["Cd", "2a", 0, 0, 0], ["Cd", "2c", 0, 0.5, 0.25], ["Sn", "2b", 0, 0, 0.5], ["Si", "2d", 0, 0.5, 0.75], ["As", "8g", 0.2279, 0.2697, 0.6333]], "relaxed_in": "r²SCAN+rVV10", "starting_structure": "a calculated one, made by putting other elements into a structure from the Materials Project or the Crystallography Open Database and relaxing it with the learned potential PET-OMat"}, "values": {"host_band_gap_eV": 0.91, "stable_charges": [0, -1], "transition_levels": [{"charges": "0/-1", "above_valence_band_eV": 0.02, "below_conduction_band_eV": 0.9, "kind": "shallow acceptor"}], "formation_energy_with_fermi_level_at_valence_band_top_eV": {"+1": 1.36, "0": 0.67, "-1": 0.68}, "formation_energy_with_fermi_level_in_mid_gap_eV": 0.23, "growth_for_these_energies": {"favours_the_defect": "most", "chemical_potentials_from_elements_at_0_K_eV": {"Al": -1.09, "Sn": -0.31}, "in_equilibrium_with": ["solid CdSiAs₂ from the Materials Project", "solid AlAs from the Materials Project", "solid CdAs from the Materials Project"]}}, "ground_state": {"method": "r²SCAN+rVV10", "program": "our DFT code", "energy_above_hull_meV_per_atom": 2, "magnetic_order": "none"}, "notes_on_the_results": {"notes": ["Aligned by the mean electrostatic potential, HSE06's valence-band top lies 0.16 eV below r²SCAN+rVV10's, and its conduction-band bottom 0.18 eV above r²SCAN+rVV10's, whose gap is 0.57 eV with the supercell's settings. These values leave out spin–orbit coupling, which narrows the ground state's gap by 0.07 eV. Unless it is said below, a deep level stays put while those edges move, so its depth changes by that edge's shift.", "The level (0/−1) is shallow: no deeper state of its hole was found by a search that began in PBEsol, and a hydrogen-like model with a calculated band mass of 0.28 free-electron masses binds it by roughly 0.017 eV. No positive state was found to be stable in the gap (though the crossing (+1/−1) lies only 0.34 eV inside the valence band).", "At a charge of −1, it has 4 As at 2.46 Å, where Sn had 4 As at 2.61 Å.", "At a charge of +1 it or the atoms near it can rearrange, but the best such structure that was found misses being stable by 0.69 eV where it comes nearest: it has 4 As at 2.39 to 2.50 Å, where Sn had 4 As at 2.61 Å, and lies 0.5 Å off the site, and 2 As atoms have moved 0.8 to 0.9 Å off their sites.", "These energies put the crystal 2 meV per atom above its competing phases of other formulas, which is within the functional's error, so it is taken as level with them, which narrows the chemical potentials' range or fixes them.", "With the Fermi level less than 0.23 eV below the conduction-band bottom its energy is below zero, so it would form until it had pushed the Fermi level back.", "The remaining notes are on the crystal's structure and ground state.", "At its size, the gap in r²SCAN+rVV10 is typically 20 to 40% too narrow, by our tests, and can be under half the real one."]}, "run_times": {"this_property": ["Our DFT code, r²SCAN single point, 2 runs (8 atoms): 10 s (4×4×4 k-mesh) and 17 s (200 k-points) on 4 vCPUs (AMD EPYC).", "Our DFT code, r²SCAN single point with band energies, 3 runs (8 atoms, 5×5×5 k-mesh): from 9 s (bands at 4 k-points) to 34 s (bands at 97 k-points) on 4 vCPUs (AMD EPYC), summing to 54 s.", "Our DFT code, HSE06 single point with band energies (8 atoms, 75 k-points, bands at 3 k-points): 76 s on 16 vCPUs (AMD EPYC).", "Our DFT code, r²SCAN DFPT Γ-point phonons, permittivity and Born charges with their ground state (8 atoms, 200 k-points, further k-points of its own for the field's response): 2.5 min on 16 vCPUs (AMD EPYC).", "pydefect, finite-size charge corrections, 6 runs: 2 to 3 s each on 4 vCPUs (AMD EPYC), summing to 14 s.", "Its runs, timed or not, include those on the perfect crystal, and any on an element, but not those behind its hull of competing phases."]}}